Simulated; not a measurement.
{"material": "amorphous LaPO₄ on Ge", "family": "amorphous insulators on silicon, germanium and other cubic channels", "design": {"channel": "Ge", "host": "La", "guest": "P", "share": 0.5, "nitrogen": 0}, "what": "one periodic stack of amorphous LaPO₄ and Ge(001), with two interfaces", "formula": "La21Ge88O100P21", "method": "A stack is periodic, with two abrupt interfaces on Ge(001), and has no native oxide, interlayer, hydrogen or fixed charge. The insulator has just enough extra anions to take the electrons of the faces' cut bonds. The insulator was melted and quenched between the faces by the learned potential PET-MAD, with every mass set to 25 u, under restraints that keep the channel whole, its back bonds free of anions, the anions apart and the film unpolarised. Then r²SCAN relaxed it for up to about eight steps at one k-point, with the channel's inner planes held, and lined up the two sides by the potentials at their atoms. The insulator's edges are medians over 6 cells of the glass alone, which PET-MAD quenched and r²SCAN relaxed. They are from PBE0 with 1/ε∞ of exact exchange, in one snapshot of PET-MAD's zero-point and 300 K vibrations. The channel's edges are HSE06's at r²SCAN's lattice, with the valence edge raised as spin–orbit coupling raises r²SCAN's. The code is our DFT code, but for the channel's lattice and spin–orbit shift and the glass's ε∞, which are VASP's.", "check_against_measurements": {"summary": "This method failed its check, against internal photoemission from one group on 12 channels and photoemission from seven groups on silicon. Between channels, a change in the insulator's conduction edge over the channel's valence edge was 0.68 eV off (root mean square), where 0.5 was allowed and predicting no change gives 0.70. A change of insulator was 0.69 eV off for electrons, against 0.64, and 0.87 for holes, against 0.92. Without silica, both were about twice as far off as predicting no change. Against internal photoemission, the conduction edges of insulators other than silica lay 0.5 eV too low on silicon, on average, and 0.5 eV too high on germanium. Barriers for holes were 0.7 eV too high on average, and Al₂O₃'s and HfO₂'s on silicon 0.9 to 2.3 eV too high. Nine of the alloy channels weren't compared, SiGe among them. The channel's gap, which the barrier for electrons subtracts, is unchecked, as are the density, the permittivity and the bonds.", "properties": {}}, "caveats": ["The potential feels no long-range field, and it sets where the ions near the interface end up, and so the interface's dipole. Melting eight pairs again in r²SCAN moved their mean barriers by up to 0.7 eV, and the standard errors leave that out.", "A stack has a gap if r²SCAN gives it over 0.3 eV at its one k-point. The others are averaged in, and the mean is unsound if they are the majority.", "By our own rule, a cell is partly crystallised if its cations' strongest Bragg peak is over half a perfect crystal's. Glassy ones have 0.15 to 0.4 of it, and some lie between.", "The hybrid's gaps of these glasses can miss those of real films by about 2 eV either way. Silica's is 9.9 eV against a measured 8.9 (Afanas'ev and Stesmans, 2000)."], "against_photoemission": "This very pair wasn't compared. In the check's Hf₂La₂O₇ on Ge, the insulator's conduction edge over the channel's valence edge is 0.71 eV above one group's measured value, and the barrier for holes is 0.65 eV below what follows from that group's gap of the insulator. This design may miss by another amount.", "this_stack": {"electron_barrier_ev": 4.453, "hole_barrier_ev": 2.422, "r2scan_gap_at_one_k_point_ev": 0.358}, "mean_of_all_stacks": {"electron_barrier_ev": 3.884, "hole_barrier_ev": 2.993, "percent_with_a_gap": 90.0}, "partly_crystallised": false, "strongest_bragg_peak_of_the_cations": 0.172, "mean_atom_of_the_channel_faces": {"bonds_to_insulator_anions": 2.0, "bonds_to_insulator_cations": 0.062, "bonds_along_the_face": 0.0, "share_with_under_four_bonds": 0.062}, "largest_force_left_ev_angstrom": 0.681, "quench_ps": 14.1, "structure_from_learned_potential": {"lattice_angstrom": [[11.361, 0.0, 0.0], [0.0, 11.361, 0.0], [0.0, 0.0, 33.17]], "sites_fractional": [["Ge", 0.024, 0.0019, 0.4285], ["Ge", 0.2275, 0.2326, 0.4302], ["Ge", 0.9873, 0.4695, 0.4298], ["Ge", 0.2731, 0.7608, 0.4247], ["Ge", 0.486, 0.9633, 0.4314], ["Ge", 0.7668, 0.2645, 0.4215], ["Ge", 0.514, 0.5187, 0.4301], ["Ge", 0.8137, 0.7978, 0.4297], ["Ge", 0.1269, 0.3705, 0.3834], ["Ge", 0.3831, 0.1234, 0.3914], ["Ge", 0.1331, 0.8714, 0.3835], ["Ge", 0.3827, 0.6243, 0.3829], ["Ge", 0.634, 0.3905, 0.3839], ["Ge", 0.875, 0.1118, 0.3855], ["Ge", 0.6339, 0.8576, 0.3889], ["Ge", 0.8773, 0.6253, 0.3892], ["Ge", 0.9982, 0.2449, 0.3428], ["Ge", 0.2561, 0.0057, 0.3438], ["Ge", 0.0014, 0.7467, 0.3436], ["Ge", 0.2512, 0.4996, 0.3429], ["Ge", 0.5021, 0.2544, 0.3458], ["Ge", 0.7435, 0.9935, 0.3438], ["Ge", 0.5042, 0.7503, 0.342], ["Ge", 0.7571, 0.5089, 0.3416], ["Ge", 0.125, 0.125, 0.2997], ["Ge", 0.375, 0.375, 0.2997], ["Ge", 0.125, 0.625, 0.2997], ["Ge", 0.375, 0.875, 0.2997], ["Ge", 0.625, 0.125, 0.2997], ["Ge", 0.875, 0.375, 0.2997], ["Ge", 0.625, 0.625, 0.2997], ["Ge", 0.875, 0.875, 0.2997], ["Ge", 0.0, 0.0, 0.2569], ["Ge", 0.25, 0.25, 0.2569], ["Ge", 0.0, 0.5, 0.2569], ["Ge", 0.25, 0.75, 0.2569], ["Ge", 0.5, 0.0, 0.2569], ["Ge", 0.75, 0.25, 0.2569], ["Ge", 0.5, 0.5, 0.2569], ["Ge", 0.75, 0.75, 0.2569], ["Ge", 0.125, 0.375, 0.2141], ["Ge", 0.375, 0.125, 0.2141], ["Ge", 0.125, 0.875, 0.2141], ["Ge", 0.375, 0.625, 0.2141], ["Ge", 0.625, 0.375, 0.2141], ["Ge", 0.875, 0.125, 0.2141], ["Ge", 0.625, 0.875, 0.2141], ["Ge", 0.875, 0.625, 0.2141], ["Ge", 0.0, 0.25, 0.1712], ["Ge", 0.25, 0.0, 0.1712], ["Ge", 0.0, 0.75, 0.1712], ["Ge", 0.25, 0.5, 0.1712], ["Ge", 0.5, 0.25, 0.1712], ["Ge", 0.75, 0.0, 0.1712], ["Ge", 0.5, 0.75, 0.1712], ["Ge", 0.75, 0.5, 0.1712], ["Ge", 0.125, 0.125, 0.1284], ["Ge", 0.375, 0.375, 0.1284], ["Ge", 0.125, 0.625, 0.1284], ["Ge", 0.375, 0.875, 0.1284], ["Ge", 0.625, 0.125, 0.1284], ["Ge", 0.875, 0.375, 0.1284], ["Ge", 0.625, 0.625, 0.1284], ["Ge", 0.875, 0.875, 0.1284], ["Ge", 0.0026, 0.0027, 0.0858], ["Ge", 0.2499, 0.254, 0.0826], ["Ge", 0.0006, 0.5021, 0.0841], ["Ge", 0.2591, 0.741, 0.0844], ["Ge", 0.4979, 0.0076, 0.086], ["Ge", 0.7586, 0.2433, 0.0883], ["Ge", 0.5005, 0.5018, 0.0833], ["Ge", 0.7481, 0.7499, 0.0849], ["Ge", 0.1409, 0.3967, 0.0398], ["Ge", 0.3914, 0.1415, 0.0388], ["Ge", 0.1361, 0.8805, 0.0471], ["Ge", 0.3748, 0.6146, 0.035], ["Ge", 0.6396, 0.3707, 0.0478], ["Ge", 0.8866, 0.1333, 0.0435], ["Ge", 0.6276, 0.8845, 0.0463], ["Ge", 0.8752, 0.6313, 0.0403], ["Ge", 0.9921, 0.2842, 0.002], ["Ge", 0.281, 0.9843, 0.0058], ["Ge", 0.025, 0.7492, 0.0032], ["Ge", 0.2244, 0.5275, 0.9797], ["Ge", 0.5651, 0.2296, 0.9972], ["Ge", 0.757, 0.007, 0.0049], ["Ge", 0.4862, 0.7846, 0.0022], ["Ge", 0.7722, 0.473, 0.0024], ["O", 0.493, 0.4574, 0.911], ["O", 0.8291, 0.1962, 0.5997], ["O", 0.0729, 0.1536, 0.7673], ["O", 0.0484, 0.0803, 0.5305], ["O", 0.8958, 0.3402, 0.4423], ["O", 0.4067, 0.5259, 0.6224], ["La", 0.3007, 0.838, 0.5825], ["La", 0.2858, 0.8628, 0.7129], ["P", 0.5977, 0.7872, 0.9135], ["O", 0.1067, 0.5461, 0.8255], ["O", 0.424, 0.9452, 0.5406], ["O", 0.7423, 0.0596, 0.6916], ["O", 0.7445, 0.3882, 0.5758], ["P", 0.3788, 0.5086, 0.5775], ["O", 0.5503, 0.7738, 0.6], ["O", 0.0311, 0.5654, 0.9282], ["O", 0.8847, 0.6765, 0.7635], ["La", 0.067, 0.2085, 0.8479], ["O", 0.6464, 0.1041, 0.9847], ["La", 0.6573, 0.0362, 0.7709], ["O", 0.2018, 0.1595, 0.9022], ["O", 0.0171, 0.7821, 0.9502], ["La", 0.3175, 0.7853, 0.8585], ["O", 0.1007, 0.376, 0.7145], ["O", 0.8506, 0.9383, 0.9721], ["P", 0.5303, 0.7494, 0.7653], ["O", 0.5108, 0.148, 0.5298], ["O", 0.4718, 0.3359, 0.7486], ["O", 0.6436, 0.9755, 0.5451], ["O", 0.9679, 0.341, 0.8793], ["O", 0.0159, 0.9286, 0.4761], ["O", 0.1263, 0.5848, 0.6202], ["O", 0.5239, 0.874, 0.749], ["O", 0.9234, 0.2907, 0.7952], ["O", 0.9824, 0.0247, 0.8521], ["O", 0.6506, 0.241, 0.7802], ["La", 0.9294, 0.1264, 0.6527], ["O", 0.445, 0.6725, 0.7417], ["La", 0.798, 0.6365, 0.6878], ["O", 0.2451, 0.4448, 0.7802], ["O", 0.613, 0.9175, 0.6541], ["O", 0.2498, 0.0103, 0.6181], ["P", 0.1976, 0.069, 0.655], ["O", 0.6575, 0.6584, 0.5335], ["La", 0.2823, 0.2479, 0.7396], ["O", 0.6657, 0.7024, 0.7592], ["P", 0.9705, 0.3693, 0.703], ["O", 0.7739, 0.8436, 0.7012], ["O", 0.3299, 0.5703, 0.8363], ["O", 0.9211, 0.2443, 0.7199], ["La", 0.1892, 0.3946, 0.6385], ["O", 0.2898, 0.0829, 0.689], ["O", 0.6675, 0.2209, 0.4573], ["O", 0.4447, 0.4361, 0.4672], ["O", 0.154, 0.8836, 0.5348], ["O", 0.5457, 0.9135, 0.9022], ["P", 0.5289, 0.0154, 0.5257], ["O", 0.2294, 0.3799, 0.8534], ["O", 0.0539, 0.4758, 0.4774], ["La", 0.6403, 0.5495, 0.6043], ["La", 0.0891, 0.5906, 0.7496], ["O", 0.6346, 0.0052, 0.8387], ["La", 0.3865, 0.2674, 0.8814], ["O", 0.2883, 0.1648, 0.8196], ["O", 0.4994, 0.3439, 0.8253], ["O", 0.1943, 0.7105, 0.9121], ["La", 0.5591, 0.5502, 0.843], ["O", 0.8175, 0.2486, 0.5258], ["O", 0.5744, 0.6444, 0.4595], ["P", 0.0634, 0.6908, 0.9161], ["P", 0.3454, 0.0517, 0.8011], ["O", 0.9046, 0.4691, 0.7221], ["P", 0.1343, 0.6602, 0.6582], ["La", 0.471, 0.4997, 0.698], ["P", 0.6814, 0.6246, 0.49], ["O", 0.7953, 0.849, 0.7987], ["O", 0.2533, 0.9953, 0.7722], ["O", 0.7847, 0.6793, 0.6192], ["La", 0.9114, 0.509, 0.8691], ["O", 0.1836, 0.7818, 0.6484], ["O", 0.5143, 0.7011, 0.8935], ["P", 0.8419, 0.2959, 0.5693], ["O", 0.7242, 0.7779, 0.9011], ["La", 0.0405, 0.9197, 0.7923], ["P", 0.6122, 0.0293, 0.8828], ["P", 0.5358, 0.8017, 0.6447], ["P", 0.0418, 0.948, 0.5235], ["La", 0.6092, 0.3195, 0.5134], ["O", 0.9694, 0.3422, 0.5682], ["O", 0.2271, 0.6704, 0.4629], ["O", 0.3415, 0.6238, 0.5562], ["O", 0.3649, 0.873, 0.4449], ["P", 0.7428, 0.9389, 0.6717], ["O", 0.0154, 0.6614, 0.6809], ["O", 0.2902, 0.2521, 0.9622], ["O", 0.2214, 0.5976, 0.6886], ["O", 0.9361, 0.8929, 0.5445], ["O", 0.7178, 0.4976, 0.4844], ["O", 0.3295, 0.3561, 0.6844], ["O", 0.759, 0.638, 0.8251], ["O", 0.867, 0.0846, 0.7672], ["O", 0.6622, 0.508, 0.963], ["La", 0.7622, 0.8305, 0.5714], ["O", 0.4446, 0.0973, 0.7733], ["O", 0.2283, 0.2981, 0.4778], ["O", 0.0637, 0.2204, 0.9575], ["O", 0.7016, 0.4346, 0.8938], ["O", 0.5933, 0.3008, 0.9478], ["O", 0.5777, 0.7017, 0.6709], ["O", 0.5873, 0.7726, 0.9601], ["O", 0.1947, 0.0463, 0.9656], ["O", 0.1437, 0.7797, 0.7477], ["O", 0.7755, 0.7187, 0.4764], ["O", 0.5085, 0.7384, 0.8104], ["O", 0.4904, 0.4588, 0.557], ["P", 0.7819, 0.7194, 0.7893], ["O", 0.6532, 0.4879, 0.6701], ["O", 0.1571, 0.8388, 0.8334], ["La", 0.0213, 0.2657, 0.5033], ["O", 0.277, 0.42, 0.5704], ["O", 0.8757, 0.3731, 0.9804], ["P", 0.6136, 0.4255, 0.9284], ["O", 0.3774, 0.8827, 0.9817], ["O", 0.1416, 0.1891, 0.6429], ["O", 0.1049, 0.133, 0.4423], ["O", 0.7255, 0.0446, 0.9055], ["O", 0.9841, 0.7266, 0.8807], ["O", 0.3857, 0.9691, 0.8338], ["P", 0.229, 0.4853, 0.8245], ["La", 0.2586, 0.5031, 0.4963], ["O", 0.9574, 0.3527, 0.658], ["O", 0.8231, 0.9441, 0.6345], ["O", 0.5219, 0.1246, 0.8902], ["La", 0.8897, 0.9197, 0.9019], ["O", 0.4103, 0.8388, 0.6527], ["O", 0.6191, 0.4646, 0.7801], ["P", 0.5636, 0.3414, 0.7831], ["P", 0.9435, 0.1935, 0.7656], ["P", 0.1913, 0.1746, 0.9477], ["O", 0.0934, 0.0001, 0.6738], ["O", 0.5502, 0.9898, 0.4787], ["O", 0.1374, 0.6422, 0.0041]]}, "structure_after_r2scan": {"lattice_angstrom": [[11.361, 0.0, 0.0], [0.0, 11.361, 0.0], [0.0, 0.0, 33.17]], "sites_fractional": [["Ge", 0.0214, 0.0083, 0.4276], ["Ge", 0.2199, 0.2366, 0.4329], ["Ge", 0.9754, 0.4708, 0.4308], ["Ge", 0.2633, 0.7601, 0.4225], ["Ge", 0.4794, 0.9609, 0.4322], ["Ge", 0.755, 0.2658, 0.4227], ["Ge", 0.5039, 0.5195, 0.4283], ["Ge", 0.8083, 0.8019, 0.4351], ["Ge", 0.1206, 0.3728, 0.3839], ["Ge", 0.3792, 0.1262, 0.3922], ["Ge", 0.1267, 0.8757, 0.382], ["Ge", 0.3771, 0.6254, 0.3808], ["Ge", 0.6281, 0.3927, 0.3832], ["Ge", 0.8685, 0.1154, 0.3857], ["Ge", 0.6314, 0.8568, 0.3894], ["Ge", 0.8685, 0.6313, 0.3896], ["Ge", 0.9961, 0.2443, 0.3434], ["Ge", 0.2558, 0.0066, 0.344], ["Ge", 0.9982, 0.7456, 0.3434], ["Ge", 0.2475, 0.4973, 0.3424], ["Ge", 0.5003, 0.2535, 0.3456], ["Ge", 0.7421, 0.9921, 0.3438], ["Ge", 0.503, 0.7518, 0.342], ["Ge", 0.7566, 0.5081, 0.342], ["Ge", 0.125, 0.125, 0.2997], ["Ge", 0.375, 0.375, 0.2997], ["Ge", 0.125, 0.625, 0.2997], ["Ge", 0.375, 0.875, 0.2997], ["Ge", 0.625, 0.125, 0.2997], ["Ge", 0.875, 0.375, 0.2997], ["Ge", 0.625, 0.625, 0.2997], ["Ge", 0.875, 0.875, 0.2997], ["Ge", 0.0, 0.0, 0.2569], ["Ge", 0.25, 0.25, 0.2569], ["Ge", 0.0, 0.5, 0.2569], ["Ge", 0.25, 0.75, 0.2569], ["Ge", 0.5, 0.0, 0.2569], ["Ge", 0.75, 0.25, 0.2569], ["Ge", 0.5, 0.5, 0.2569], ["Ge", 0.75, 0.75, 0.2569], ["Ge", 0.125, 0.375, 0.2141], ["Ge", 0.375, 0.125, 0.2141], ["Ge", 0.125, 0.875, 0.2141], ["Ge", 0.375, 0.625, 0.2141], ["Ge", 0.625, 0.375, 0.2141], ["Ge", 0.875, 0.125, 0.2141], ["Ge", 0.625, 0.875, 0.2141], ["Ge", 0.875, 0.625, 0.2141], ["Ge", 0.0, 0.25, 0.1712], ["Ge", 0.25, 0.0, 0.1712], ["Ge", 0.0, 0.75, 0.1712], ["Ge", 0.25, 0.5, 0.1712], ["Ge", 0.5, 0.25, 0.1712], ["Ge", 0.75, 0.0, 0.1712], ["Ge", 0.5, 0.75, 0.1712], ["Ge", 0.75, 0.5, 0.1712], ["Ge", 0.125, 0.125, 0.1284], ["Ge", 0.375, 0.375, 0.1284], ["Ge", 0.125, 0.625, 0.1284], ["Ge", 0.375, 0.875, 0.1284], ["Ge", 0.625, 0.125, 0.1284], ["Ge", 0.875, 0.375, 0.1284], ["Ge", 0.625, 0.625, 0.1284], ["Ge", 0.875, 0.875, 0.1284], ["Ge", 0.9983, 0.0044, 0.0868], ["Ge", 0.2517, 0.2536, 0.0834], ["Ge", 0.003, 0.5019, 0.0848], ["Ge", 0.2515, 0.7444, 0.0864], ["Ge", 0.4996, 0.0045, 0.0854], ["Ge", 0.7556, 0.2457, 0.0877], ["Ge", 0.4966, 0.5005, 0.0846], ["Ge", 0.7494, 0.7473, 0.0853], ["Ge", 0.1584, 0.4112, 0.0417], ["Ge", 0.3898, 0.1399, 0.0391], ["Ge", 0.1282, 0.881, 0.0479], ["Ge", 0.3447, 0.5987, 0.0397], ["Ge", 0.6328, 0.3726, 0.0472], ["Ge", 0.8833, 0.1329, 0.0428], ["Ge", 0.6236, 0.8743, 0.0448], ["Ge", 0.8763, 0.6276, 0.0407], ["Ge", 0.9957, 0.2921, 0.0051], ["Ge", 0.2726, 0.9858, 0.0085], ["Ge", 0.0301, 0.7393, 0.0047], ["Ge", 0.1896, 0.5402, 0.9578], ["Ge", 0.5598, 0.2298, 0.9971], ["Ge", 0.7518, 0.0037, 0.0024], ["Ge", 0.4636, 0.7709, 0.0042], ["Ge", 0.7683, 0.4729, 0.003], ["O", 0.4861, 0.4493, 0.9158], ["O", 0.7883, 0.1991, 0.5976], ["O", 0.032, 0.163, 0.7728], ["O", 0.0187, 0.0808, 0.527], ["O", 0.8823, 0.3443, 0.4431], ["O", 0.378, 0.5208, 0.6224], ["La", 0.2651, 0.8433, 0.5845], ["La", 0.2591, 0.8714, 0.7135], ["P", 0.5452, 0.7773, 0.9128], ["O", 0.079, 0.5429, 0.8258], ["O", 0.3895, 0.9445, 0.5386], ["O", 0.6995, 0.0595, 0.6952], ["O", 0.7041, 0.3871, 0.5714], ["P", 0.341, 0.5078, 0.5781], ["O", 0.5204, 0.7751, 0.6006], ["O", 0.0282, 0.546, 0.9389], ["O", 0.8604, 0.6953, 0.7665], ["La", 0.0389, 0.1917, 0.8524], ["O", 0.6295, 0.096, 0.989], ["La", 0.6168, 0.0386, 0.773], ["O", 0.1839, 0.1542, 0.9044], ["O", 0.9906, 0.7645, 0.952], ["La", 0.2719, 0.7765, 0.853], ["O", 0.0614, 0.3774, 0.7168], ["O", 0.8348, 0.9382, 0.9661], ["P", 0.4997, 0.746, 0.7665], ["O", 0.4789, 0.1449, 0.5252], ["O", 0.4358, 0.3386, 0.7508], ["O", 0.607, 0.9785, 0.5505], ["O", 0.9485, 0.3327, 0.8838], ["O", 0.0142, 0.9256, 0.473], ["O", 0.09, 0.5944, 0.6202], ["O", 0.4869, 0.8704, 0.7502], ["O", 0.8865, 0.3014, 0.8017], ["O", 0.9444, 0.0134, 0.8542], ["O", 0.6139, 0.2424, 0.7815], ["La", 0.8755, 0.142, 0.6552], ["O", 0.4183, 0.6643, 0.7435], ["La", 0.7639, 0.6365, 0.6875], ["O", 0.2129, 0.4379, 0.7807], ["O", 0.5736, 0.9179, 0.6567], ["O", 0.1986, 0.0127, 0.6187], ["P", 0.1403, 0.072, 0.6544], ["O", 0.6299, 0.6596, 0.5323], ["La", 0.2439, 0.2489, 0.7404], ["O", 0.6381, 0.7072, 0.7605], ["P", 0.9293, 0.3763, 0.7082], ["O", 0.7408, 0.8442, 0.7012], ["O", 0.3012, 0.563, 0.8364], ["O", 0.8775, 0.2539, 0.7262], ["La", 0.1487, 0.4006, 0.6406], ["O", 0.2283, 0.0807, 0.6903], ["O", 0.647, 0.2206, 0.4551], ["O", 0.4287, 0.435, 0.4634], ["O", 0.1133, 0.8807, 0.5387], ["O", 0.4968, 0.9053, 0.9033], ["P", 0.4988, 0.012, 0.5263], ["O", 0.1972, 0.3762, 0.8551], ["O", 0.0416, 0.4785, 0.4779], ["La", 0.6044, 0.5491, 0.6029], ["La", 0.0617, 0.594, 0.7498], ["O", 0.5782, 0.012, 0.8407], ["La", 0.3609, 0.2696, 0.8825], ["O", 0.2554, 0.1656, 0.822], ["O", 0.4688, 0.3465, 0.8275], ["O", 0.1642, 0.6913, 0.9129], ["La", 0.533, 0.5533, 0.8457], ["O", 0.7926, 0.2504, 0.5232], ["O", 0.5578, 0.6469, 0.4576], ["P", 0.0317, 0.6706, 0.9194], ["P", 0.3037, 0.0509, 0.8021], ["O", 0.8708, 0.4782, 0.7292], ["P", 0.0996, 0.6645, 0.6592], ["La", 0.4388, 0.4961, 0.6975], ["P", 0.6603, 0.6232, 0.4897], ["O", 0.7563, 0.8504, 0.8057], ["O", 0.2061, 0.999, 0.7745], ["O", 0.7488, 0.678, 0.6192], ["La", 0.8825, 0.4775, 0.8547], ["O", 0.1489, 0.7874, 0.6521], ["O", 0.4513, 0.6956, 0.8962], ["P", 0.8058, 0.2975, 0.567], ["O", 0.6664, 0.7594, 0.8959], ["La", 0.9995, 0.9142, 0.7901], ["P", 0.5663, 0.0222, 0.8858], ["P", 0.5015, 0.801, 0.6452], ["P", 0.0103, 0.9478, 0.5212], ["La", 0.5778, 0.3179, 0.5116], ["O", 0.9318, 0.3477, 0.5692], ["O", 0.212, 0.6716, 0.4603], ["O", 0.3049, 0.6262, 0.5586], ["O", 0.3559, 0.8717, 0.4416], ["P", 0.7034, 0.9411, 0.6734], ["O", 0.9812, 0.6632, 0.6826], ["O", 0.2809, 0.249, 0.9628], ["O", 0.186, 0.5944, 0.688], ["O", 0.8931, 0.8985, 0.5352], ["O", 0.6918, 0.4948, 0.4841], ["O", 0.291, 0.3563, 0.6857], ["O", 0.7305, 0.632, 0.8246], ["O", 0.8257, 0.0951, 0.7741], ["O", 0.6663, 0.5056, 0.9614], ["La", 0.7334, 0.8331, 0.5734], ["O", 0.4021, 0.0904, 0.773], ["O", 0.2158, 0.302, 0.4801], ["O", 0.0561, 0.2208, 0.9608], ["O", 0.6885, 0.4301, 0.8911], ["O", 0.6068, 0.2949, 0.9486], ["O", 0.5415, 0.7012, 0.6718], ["O", 0.5536, 0.7615, 0.9596], ["O", 0.1839, 0.0437, 0.9682], ["O", 0.1204, 0.7819, 0.7485], ["O", 0.7615, 0.7099, 0.4772], ["O", 0.4785, 0.7361, 0.8118], ["O", 0.4465, 0.4587, 0.5535], ["P", 0.7511, 0.7233, 0.7916], ["O", 0.6214, 0.4881, 0.6686], ["O", 0.0981, 0.8223, 0.8352], ["La", 0.003, 0.2728, 0.5071], ["O", 0.2364, 0.4226, 0.5722], ["O", 0.8737, 0.3713, 0.9842], ["P", 0.6118, 0.4197, 0.9285], ["O", 0.3579, 0.8736, 0.9858], ["O", 0.0929, 0.1962, 0.6426], ["O", 0.0979, 0.1381, 0.4425], ["O", 0.6845, 0.0228, 0.9062], ["O", 0.9432, 0.6809, 0.8861], ["O", 0.3388, 0.9633, 0.8342], ["P", 0.1998, 0.4782, 0.8248], ["La", 0.2482, 0.5088, 0.4959], ["O", 0.9071, 0.3637, 0.6635], ["O", 0.7794, 0.9536, 0.6353], ["O", 0.4836, 0.1194, 0.8991], ["La", 0.844, 0.8961, 0.8959], ["O", 0.3748, 0.8379, 0.6519], ["O", 0.587, 0.4665, 0.7821], ["P", 0.529, 0.3446, 0.7846], ["P", 0.9029, 0.2031, 0.7715], ["P", 0.1807, 0.1711, 0.9498], ["O", 0.0293, 0.0088, 0.6703], ["O", 0.5374, 0.9761, 0.4808], ["O", 0.1525, 0.6407, 0.9992]]}, "definitions": "The barrier for holes is the channel's valence edge less the insulator's, and that for electrons is the insulator's conduction edge less the channel's. By our own rule, the glass's valence edge passes over one filled level for every 20 anions, which in oxides usually puts it 0.2 to 0.7 eV under the highest, and with nitrogen can put it further. Its conduction edge passes over up to as many empty levels that are spread over fewer than ten atoms.", "run_times": ["r²SCAN and HSE06 on the channel's crystal in our DFT code (8 atoms): 44 s on 16 vCPUs (Intel Xeon).", "melt, quench and vibrations of the glass with PET-MAD, 6 runs (102 atoms): 2,076 to 2,611 s each on 4 vCPUs (AMD EPYC).", "r²SCAN relaxation of the glass in our DFT code, 6 runs (102 atoms): 250 to 768 s each on 16 vCPUs (AMD EPYC, Intel Xeon).", "levels of the glass in our DFT code, once with HSE06 and twice with dielectric-dependent PBE0, 6 runs (102 atoms): 249 to 305 s each on 16 vCPUs (AMD EPYC).", "melt and quench of the insulator on the channel with PET-MAD, 10 runs (230 atoms): 786 to 1,246 s each on 16 vCPUs (AMD EPYC, Intel Xeon).", "r²SCAN relaxation of the stack in our DFT code, 10 runs (230 atoms): 304 to 560 s each on 16 vCPUs (AMD EPYC, Intel Xeon)."]}